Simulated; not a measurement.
{"formula": "ErNi4B", "space_group": "P6/mmm", "property": "relaxed structure and formation energy", "method": {"name": "r²SCAN", "program": "our DFT code", "known_error": "On compounds of trivalent lanthanides with 4f in the core in our tests, it missed measured volumes by 1.5% and five formation enthalpies by 0.1 eV per atom on average. Its competing phases and elements may have used one too. Put on one zero, their energies agreed within 0.13 meV per atom in nine of ten, but about one magnetic run in fifty ended in another state."}, "notes": ["A learned potential took the relaxation's first steps, and DFT finished it. No distortion of lower symmetry was looked for, except any that an order of spins or orbitals brings, so the crystal may be unstable against one.", "The hull is built from a list of measured and predicted phases of these elements, in the same method. Most of those were relaxed by a learned potential and then loosely by DFT, which in a few left the potential's cell as it was.", "The states at the Fermi level are averaged over about 0.1 eV.", "A label such as Er1 counts that element's sites, in the structure's order.", "Er is calculated as trivalent, with its 4f electrons held in the core, so their moment and levels are left out. Its PAW file is pslibrary's, regenerated with an added f projector that was set by agreement with VASP.", "Holding 4f in the core leaves false steps in formation energy from one lanthanide to the next. The energy above the hull mostly cancels these steps. A frozen 4f shell overstates the lanthanides' contraction. In our r²SCAN tests against measured cells, insulators' volumes were typically 2% too large with Pr or Nd and 1 to 2% too small with Dy to Tm, against 0.5% too large with Y, La or Lu."], "caution": "Some of these results are doubtful; see the notes after them.", "structure": {"cell": {"a": 4.905, "c": 6.877}, "sites": [["Er", "1a", 0, 0, 0], ["Er", "1b", 0, 0, 0.5], ["Ni", "2c", "1/3", "2/3", 0], ["Ni", "6i", 0.5, 0, 0.2911], ["B", "2d", "1/3", "2/3", 0.5]], "relaxed_in": "r²SCAN", "before_relaxation": {"source": "a calculated one from the Materials Project", "space_group": "P6/mmm", "cell": {"a": 4.908, "c": 6.872}, "sites": [["Er", "1a", 0, 0, 0], ["Er", "1b", 0, 0, 0.5], ["Ni", "2c", "1/3", "2/3", 0], ["Ni", "6i", 0.5, 0, 0.291], ["B", "2d", "1/3", "2/3", 0.5]]}}, "values": {"formation_energy_eV_per_atom": -0.503, "energy_above_hull_meV_per_atom": 0, "band_gap_eV": 0.0, "states_at_fermi_level_per_eV_per_atom": 0.37, "unenhanced_sommerfeld_coefficient_mJ_per_K2_per_mol_of_atoms": 0.88, "density_g_per_cm3": 9.57, "volume_Å3_per_atom": 11.94, "magnetic_order_without_4f_moments": "none", "dimensions_of_bonding": 3, "is_polar": false, "nearest_neighbours_Å": {"Ni–B": 2.02, "Ni–Ni": 2.45, "Er–B": 2.83, "Er–Ni": 2.83}, "neighbours": {"Er1": "18 Ni (6 at 2.83 and 12 at 3.17 Å) and 2 Er at 3.44 Å", "Er2": "6 B at 2.83 Å, 12 Ni at 2.84 Å and 2 Er at 3.44 Å", "Ni1": "9 Ni (6 at 2.45 and 3 at 2.83 Å) and 3 Er at 2.83 Å", "Ni2": "2 B at 2.02 Å (89° apart), 6 Ni at 2.45 Å and 4 Er (2 at 2.84 and 2 at 3.17 Å) [1 more Ni at 2.87 Å]", "B": "6 Ni at 2.02 Å and 3 Er at 2.83 Å [BNi₆Er₃ tricapped trigonal prism]"}, "lowest_mixture_of_other_formulas": [{"formula": "Er5Ni19B6", "space_group": "P6/mmm", "share_of_atoms": 0.625, "formation_energy_eV_per_atom": -0.506, "structure_is_by_analogy": true}, {"formula": "Er3Ni13B2", "space_group": "P6/mmm", "share_of_atoms": 0.375, "formation_energy_eV_per_atom": -0.44, "structure_is_from": "the Materials Project"}], "energy_above_that_mixture_meV_per_atom": -21}, "notes_on_the_results": {"notes": ["The formation energy is relative to hcp Er (taken without spin, though weak 5d moments would lower it by about 20 meV per atom), ferromagnetic fcc Ni and α-rhombohedral B.", "Another structure of this formula, one built by analogy with a form of NdNi₄B, in space group Imma, lies 1 meV per atom above the crystal, which counts as a tie, and has nearly the same volume.", "The relaxed crystal is itself among the listed phases, one from the Materials Project, and the Materials Project or the COD lists a sample in its space group.", "No lower state came from starting with parallel or opposed spins."]}, "run_times": {"relaxation_and_ground_state": ["The learned potential PET-OMat, first guess at the structure, which DFT may not use (12 atoms): 9 s on 4 vCPUs (AMD EPYC).", "Our DFT code, r²SCAN single point, 10 runs (12 atoms): from 8 s (320 k-points, light settings) to 24 s (700 k-points) on 4 vCPUs (AMD EPYC), summing to 2.2 min.", "Our DFT code, r²SCAN single point, 4 runs (24 atoms, spin-polarised, light settings): from 10 s (147 k-points) to 22 s (192 k-points) on 16 vCPUs (AMD EPYC), summing to 62 s.", "Our DFT code, r²SCAN relaxation, 2 runs (12 atoms): 10 s (384 k-points, 6 steps) and 12 s (700 k-points, 4 steps) on 16 vCPUs (AMD EPYC).", "Our DFT code, r²SCAN single point with band energies (12 atoms, 384 k-points, bands at 152 k-points): 12 s on 16 vCPUs (AMD EPYC).", "Together these used 35 vCPU-minutes."]}}